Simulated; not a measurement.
{"formula": "Lu2Co2O7", "space_group": "I4_1/a", "property": "electric field gradients and quadrupole couplings", "method": {"name": "r²SCAN+U (U = 2.3 eV on Co)", "program": "dft", "known_error": "In our tests on 74 crystals, none a known magnet or with a U, 83 quadrupole couplings lay typically 10% from the measured ones, but small ones can be far off, and in four salts with nearly degenerate d orbitals Fe's Mössbauer splittings were mostly 1.6 to 3 times too large."}, "notes": ["The gradients are for atoms at rest. Vzz is the tensor's principal value of largest size. A coupling is the size of eQVzz/h, for the isotope's tabulated quadrupole moment Q (Stone, IAEA, INDC(NDS)-0833, 2021). A site's number counts its element's sites in the structure's order.", "Spin–orbit coupling is left out, which can move the gradients at and beside Lu. In our tests it moved some heavy elements' by next to nothing, and Bi's in Bi₂Se₃ by over half.", "The gradients are those of the magnetic state, whose order, uneven filling of the orbitals or slight distortion can give a site a gradient or an asymmetry that the structure's symmetry forbids. Where it makes a site's atoms differ, the largest is given. An NQR line leaves out the hyperfine field of that order, which would split it.", "The remaining notes are on the crystal's structure and ground state.", "In our tests on oxides, the gap in r²SCAN with a U missed measured ones by 0.5 eV on average, and was about as often too wide as too narrow.", "r²SCAN+U can choose the wrong magnetic order, or give one to a crystal that really has none.", "With a U, an order of the d orbitals can distort a crystal far more than it really does."], "caution": "Some of these results are doubtful; see the notes after them.", "values": {"sites": {"Lu": {"Vzz_1e21_V_per_m2": -30.3, "asymmetry": 0.13, "isotope": "175Lu", "quadrupole_coupling_size_MHz": 2553, "highest_NQR_line_MHz": 546}, "Co": {"Vzz_1e21_V_per_m2": 13.0, "asymmetry": 0.88, "Vzz_axis": "at right angles to c", "isotope": "59Co", "quadrupole_coupling_size_MHz": 132, "highest_NQR_line_MHz": 25.9}, "O1": {"Vzz_1e21_V_per_m2": 0.07, "asymmetry": 0.44, "isotope": "17O", "quadrupole_coupling_size_MHz": 0.043, "highest_NQR_line_MHz": 0.013}, "O2": {"Vzz_1e21_V_per_m2": 9.56, "asymmetry": 0.78, "isotope": "17O", "quadrupole_coupling_size_MHz": 5.92, "highest_NQR_line_MHz": 1.62}, "O3": {"Vzz_1e21_V_per_m2": 9.51, "asymmetry": 0.82, "isotope": "17O", "quadrupole_coupling_size_MHz": 5.89, "highest_NQR_line_MHz": 1.6}}}, "structure": {"origin_choice": 2, "cell": {"a": 6.868, "c": 9.734}, "sites": [["Lu", "8c", 0, 0, 0], ["Co", "8d", 0, 0, 0.5], ["O", "4a", 0, 0.25, 0.125], ["O", "8e", 0, 0.25, 0.4205], ["O", "16f", 0.2045, 0.0448, 0.6226]], "relaxed_in": "r²SCAN+U (U = 2.3 eV on Co)", "starting_structure": "a calculated one from the Materials Project"}, "ground_state": {"method": "r²SCAN+U", "program": "dft", "energy_above_hull_meV_per_atom": 39, "magnetic_order": "antiferromagnetic"}, "notes_on_the_results": {"notes": ["By Löwdin's projections, Co's d orbitals hold 7.04 electrons, and dxy + dx²−y² − (dxz + dyz)/2 − dz² is +0.45, with z along the axis of Vzz. These counts move charge from anions to cations, so they compare only between sites with like neighbours, and to about 0.03 electron. A positive imbalance makes Vzz more positive, but uneven p orbitals, which aren't counted, often outweigh it.", "Where the asymmetry is near 1, Vzz's sign and axis say little.", "The remaining notes are on the crystal's structure and ground state.", "The crystal's structure is within 0.1 Å of space group Fd-3m.", "The crystal's relaxation began in space group Fd-3m with 22 atoms in the primitive cell, and didn't keep that symmetry.", "The electrons with a U may settle in several states, and this is the lowest that a search found in this cell."]}, "run_times": {"this_property": ["r²SCAN+U single point with electric field gradients (22 atoms, 200 k-points, spin-polarised): 2.3 min on 16 vCPUs (Intel Xeon).", "r²SCAN+U single point (22 atoms, 200 k-points, spin-polarised): 3.2 min on 16 vCPUs (Intel Xeon).", "Together these used 88 vCPU-minutes."]}}